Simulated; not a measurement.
{"formula": "Na2Mn2TaSe6", "space_group": "C2/m", "property": "magnetic ground state among collinear orders", "method": {"name": "r²SCAN", "program": "dft", "known_error": "On metals of V to Ni other than oxides and halides in our tests, it told rightly whether a magnet has a net moment or is an antiferromagnet in 82 of 96, made strong magnets' net moments 14% too large on average, and gave moments to 13 of 22 that have no magnetic order. Its competing phases and elements may have used any of our builds. Put on one zero, their energies agreed within 0.13 meV per atom in nine of ten, but about one magnetic run in fifty ended in another state."}, "notes": ["The moments are spins alone, and a site's is that within a sphere whose radius is about 0.4 of its atom's shortest bond.", "A label such as Se2 counts that element's sites, in the structure's order.", "The values with spin–orbit coupling rest on a further run, with no atom moved and the spins started along c. All the others leave it out.", "Plain r²SCAN's moments in the antiferromagnetic metals that we tested were about right where the measured ones are large, but 1 to 2 μB too high where those are about 2 μB or less. Plain r²SCAN also gives moments, small or large, to many metals that have no magnetic order."], "caution": "Some of these results are doubtful; see the notes after them.", "values": {"magnetic_order": "antiferromagnetic", "kind_of_order_is_decided_in_this_method": true, "net_moment_μB_per_formula_unit": 0.0, "site_moments_μB": {"Mn": [4.12, -4.12], "Se2": [0.05, -0.05, 0.02, -0.02]}, "with_spin_orbit": {"sizes_of_spin_moments_μB": {"Mn": 4.11}}, "without_it_on_the_same_k_points": {"sizes_of_spin_moments_μB": {"Mn": 4.12}}, "list_of_orders": [{"order": "spins opposed in 2/3 of the Mn–Mn pairs at 3.78 Å, all at 6.48 Å, all at 7.28 Å, none at 7.32 Å and none at 7.40 Å", "energy_meV_per_magnetic_atom": -3.5}, {"order": "the ground state's order (spins opposed in 2/3 of the Mn–Mn pairs at 3.78 Å, half at 6.48 Å, half at 7.28 Å, none at 7.32 Å and none at 7.40 Å)", "energy_meV_per_magnetic_atom": -2.9}, {"order": "spins opposed in 2/3 of the Mn–Mn pairs at 3.78 Å, half at 6.48 Å, half at 7.28 Å, none at 7.32 Å and all at 7.40 Å", "energy_meV_per_magnetic_atom": -2.8}, {"order": "spins opposed in 2/3 of the Mn–Mn pairs at 3.78 Å, all at 6.48 Å, none at 7.28 Å, none at 7.32 Å and all at 7.40 Å", "energy_meV_per_magnetic_atom": -2.6}, {"order": "parallel spins", "energy_meV_per_magnetic_atom": 0}, {"order": "spins opposed in all of the Mn–Mn pairs at 3.78 Å, none at 6.48 Å, all at 7.28 Å, all at 7.32 Å and none at 7.40 Å", "energy_meV_per_magnetic_atom": 61}]}, "structure": {"cell": {"a": 6.688, "b": 11.063, "c": 7.392, "beta": 108.69}, "sites": [["Na", "4g", 0, 0.1683, 0], ["Mn", "4h", 0, 0.3322, 0.5], ["Ta", "2c", 0, 0, 0.5], ["Se", "4i", 0.2589, 0, 0.2962], ["Se", "8j", 0.2286, 0.1631, 0.7141]], "relaxed_in": "r²SCAN", "starting_structure": "a calculated one from the Alexandria database"}, "ground_state": {"method": "r²SCAN", "program": "dft", "energy_above_hull_meV_per_atom": 24}, "notes_on_the_results": {"notes": ["By their coarse meshes of k-points, the list's energies can be several meV off.", "Spins are opposed in all of the Mn–Mn pairs at 3.71 Å and in half at 3.81 Å. The spins form (110) layers 1.9 to 3.7 Å apart, two up and two down.", "This is the lowest state found from 15 collinear starts. The list's distances and energies, per Mn, are from rougher runs with fewer k-points, on the structure relaxed from parallel spins. With the two compared states relaxed and with the full k-points, this state lies 6.7 meV per Mn below parallel spins. The order that is lowest in the list ends 0.6 meV per Mn above this one. The list leaves out further states, from +1.5 up.", "In its magnetic order, a distortion strains the crystal by up to 0.3% and shifts atoms by up to 0.01 Å, which is averaged out in the structure that is given. Before that averaging, Mn has 6 Se at 2.59 to 2.77 Å.", "The ground state's bands, in r²SCAN, touch or overlap only slightly, and that functional can close a real gap."]}}